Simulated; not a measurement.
{"formula": "Mg3ZnSn2", "space_group": "Ibam", "property": "Mössbauer parameters", "of": {"nucleus": "119Sn"}, "method": {"name": "r²SCAN", "program": "dft", "known_error": "In our tests its isomer shifts missed 27 measured ones by 0.12 mm/s on average, and its splittings were typically a quarter off, and too large for tin(II)."}, "notes": ["The parameters are for atoms at rest. Velocities are for the γ ray of 23.87 keV. The splitting has the sign of eQVzz, for the excited level's tabulated quadrupole moment Q of −132 mb (Stone, IAEA, INDC(NDS)-0833, 2021).", "The isomer shift is against CaSnO₃ or SnO₂, from the density at the nucleus by a straight line that is fitted to the measured shifts of 27 sites. How well it ranks similar crystals hasn't been tested.", "Spin–orbit coupling is left out, which can move the gradients at and beside Sn. In our tests it moved some heavy elements' by next to nothing, and Bi's in Bi₂Se₃ by over half.", "The remaining notes are on the crystal's structure and ground state.", "r²SCAN puts grey tin, the reference for Sn, about 0.1 eV per atom too far below white tin, the metal (against the real difference in Mehl et al., arXiv:2010.07168). So a metal's formation energy can be about 0.1 eV too high for each Sn atom, as our fit to measured intermetallics also finds, with a wide scatter. That changes its energy above the hull only where elemental Sn is a competing phase."], "structure": {"cell": {"a": 5.959, "b": 14.329, "c": 6.375}, "sites": [["Mg", "4a", 0, 0, 0.25], ["Mg", "8j", 0.2471, 0.1694, 0], ["Zn", "4b", 0.5, 0, 0.25], ["Sn", "8j", 0.2402, 0.3707, 0]], "relaxed_in": "r²SCAN", "starting_structure": "a calculated one from the Alexandria database"}, "values": {"sites": {"Sn": {"isomer_shift_mm_per_s": 1.98, "quadrupole_splitting_mm_per_s": 0.64, "Vzz_1e21_V_per_m2": -7.34, "asymmetry": 0.52, "Vzz_axis": "at 79° to its shortest bond (to Zn)"}}}, "ground_state": {"method": "r²SCAN", "program": "dft", "energy_above_hull_meV_per_atom": 102, "magnetic_order": "none"}, "notes_on_the_results": {"notes": ["By Löwdin's projections, Sn's valence shell holds 1.75 s and 4.22 p electrons, of which the p orbital along the axis of Vzz holds 1.46 electrons, and the two across it 1.38 each on average. These counts move charge from anions to cations, so they compare only between sites with like neighbours, and to about 0.03 electron. In our tests an imbalance of under 0.2 electron followed the gradient poorly. In a few test crystals an s electron was worth about +3.6 mm/s of shift, and a p electron −0.4."]}, "run_times": {"this_property": ["r²SCAN single point with electric field gradients, 2 runs (12 atoms): 9 s (320 k-points) and 11 s (768 k-points) on 16 vCPUs (AMD EPYC).", "r²SCAN single point (12 atoms, 320 k-points): 14 s on 16 vCPUs (AMD EPYC).", "Together these used 9.1 vCPU-minutes."]}}